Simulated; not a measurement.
{"formula": "Rb2CdSnBr6", "space_group": "R-3", "property": "Bader charges", "method": {"name": "r²SCAN+rVV10, with Bader's analysis of the density", "program": "our DFT code", "known_error": "In our tests on over 100 crystals, our DFT code's and VASP's mean charges of an element differed by 0.01 e in the median, and by about 0.3 e at most, in perchlorates, where our DFT code's match a calculation with all the electrons."}, "notes": ["A Bader charge is not an oxidation state: in a salt it's usually smaller, and in an alloy it also counts how the atoms share the space.", "Our own script averages the atoms' charges, and gives any maximum of the density on a bond between two like atoms of a non-metal or metalloid to those atoms.", "The values leave out spin–orbit coupling.", "The remaining notes are on the crystal's structure and ground state.", "The gap of a halide in r²SCAN+rVV10 is typically 25 to 35% too narrow, by our tests."], "structure": {"cell": {"a": 7.987, "c": 18.661}, "sites": [["Rb", "6c", 0, 0, 0.2458], ["Cd", "3a", 0, 0, 0], ["Sn", "3b", 0, 0, 0.5], ["Br", "18f", 0.0128, 0.4349, 0.7492]], "relaxed_in": "r²SCAN+rVV10", "starting_structure": "a calculated one from the Alexandria database"}, "values": {"mean_charges_e": {"Rb": 0.87, "Cd": 1.08, "Sn": 1.22, "Br": -0.67}, "mean_basin_volumes_Å3": {"Rb": 31.0, "Cd": 16.9, "Sn": 22.4, "Br": 40.4}}, "ground_state": {"method": "r²SCAN+rVV10", "program": "our DFT code", "energy_above_hull_meV_per_atom": 39, "magnetic_order": "none"}, "run_times": {"this_property": ["Our DFT code, r²SCAN+rVV10 single point with Bader charges (10 atoms, 5×5×5 k-mesh): 29 s on 4 vCPUs (Intel Xeon)."]}}